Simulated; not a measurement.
{"formula": "Cs3CrF7", "space_group": "Pbam", "property": "relaxed structure and formation energy", "method": {"name": "r²SCAN+U (U = 1 eV on Cr)", "program": "dft", "known_error": "On oxides and halides with a U in our tests, it missed measured formation enthalpies by 0.03 eV per atom and volumes by 1% on average. Its competing phases and elements may have used one too. Put on one zero, their energies agreed within 0.13 meV per atom in nine of ten, but about one magnetic run in fifty ended in another state."}, "notes": ["A learned potential took the relaxation's first steps, and DFT finished it. No distortion of lower symmetry was looked for, except any that an order of spins or orbitals brings, so the crystal may be unstable against one.", "The hull is built from a list of measured and predicted phases of these elements, in the same method. Most of those were relaxed by a learned potential and then loosely by DFT, which in a few left the potential's cell as it was.", "The energies of the metals with a U, and of O₂, F₂ and Cl₂, each have a shift that is fitted to measured formation enthalpies.", "In our tests on fluorides of Cr and Co, the method favoured the metal's higher valence by about 0.2 eV per metal atom, which bears on the energy above the hull.", "A label such as Cs1 counts that element's sites, in the structure's order.", "The formation energy is relative to bcc Cs, Cr's fitted energy and F₂'s fitted energy.", "Our list of phases has no other structure of this formula, so none was compared.", "In our tests on five chlorides and bromides, the gap in r²SCAN with a U was up to 1.5 eV too narrow. We have tested no fluoride, whose gap may be several eV too narrow.", "r²SCAN+U can choose the wrong magnetic order, or give one to a crystal that really has none.", "With a U, an order of the d orbitals can distort a crystal far more than it really does."], "caution": "Some of these results are doubtful; see the notes after them.", "values": {"formation_energy_eV_per_atom": -2.976, "energy_above_hull_meV_per_atom": 0, "band_gap_eV": 0.98, "gap_is_direct": true, "least_direct_gap_eV": 0.98, "density_g_per_cm3": 4.44, "volume_Å3_per_atom": 19.84, "magnetic_order": "ferromagnetic", "kind_of_order_is_decided_in_this_method": false, "net_moment_μB_per_formula_unit": 2.0, "dimensions_of_bonding": 3, "is_polar": false, "nearest_neighbours_Å": {"Cr–F": 1.83, "Cs–F": 2.99}, "neighbours": {"Cs1": "14 F (6 at 3.13 to 3.17 and 8 at 3.60 to 3.67 Å)", "Cs2": "10 F at 2.99 to 3.18 Å", "Cr": "6 F at 1.83 Å [CrF₆ octahedron]", "F1": "6 Cs (2 at 3.03, 2 at 3.04 and 2 at 3.13 Å)", "F2": "1 Cr at 1.83 Å and 4 Cs (1 at 3.15, 2 at 3.16 and 1 at 3.17 Å)", "F3": "1 Cr at 1.83 Å and 5 Cs (3 at 2.99 to 3.18 and 2 at 3.60 to 3.67 Å)"}, "shortest_distances_of_other_pairs_Å": {"Cs–Cr": 3.85}, "lowest_mixture_of_other_formulas": [{"formula": "Cs2CrF6", "space_group": "Fm-3m", "share_of_atoms": 0.818, "formation_energy_eV_per_atom": -2.993, "structure_is_from": "the Materials Project"}, {"formula": "CsF", "space_group": "Fm-3m", "share_of_atoms": 0.182, "formation_energy_eV_per_atom": -2.867, "structure_is_from": "the Materials Project"}], "energy_above_that_mixture_meV_per_atom": -6}, "measured": ["Measured at an unlisted temperature, in space group P4/mbm: a = 8.390 Å and c = 6.247 Å (Hofmann and Hoppe, Zeitschrift für anorganische und allgemeine Chemie 458, 151, 1979; COD 1531505). The relaxed volume is 0.8% smaller. The relaxed crystal is less symmetric than the measured one: its cell's shape differs by strains of up to 0.7%, and its atoms are displaced by up to 0.05 Å.", "Measured on Cs3CrF7 (P4/mbm): volume 19.99 Å³/atom (diffraction)."], "structure": {"cell": {"a": 8.31, "b": 8.39, "c": 6.26}, "sites": [["Cs", "2a", 0, 0, 0], ["Cs", "4h", 0.1902, 0.3091, 0.5], ["Cr", "2c", 0, 0.5, 0], ["F", "2b", 0, 0, 0.5], ["F", "4g", 0.1528, 0.3431, 0], ["F", "8i", 0.1112, 0.6066, 0.208]], "relaxed_in": "r²SCAN+U (U = 1 eV on Cr)", "before_relaxation": {"source": "a measured one from the Crystallography Open Database", "space_group": "P4/mbm", "cell": {"a": 8.39, "c": 6.247}, "sites": [["Cs", "2a", 0, 0, 0], ["Cs", "4h", 0.195, 0.695, 0.5], ["Cr", "2d", 0, 0.5, 0], ["F", "2b", 0, 0, 0.5], ["F", "4g", 0.1576, 0.6576, 0], ["F", "8k", 0.3886, 0.8886, 0.2117]]}}, "notes_on_the_results": {"notes": ["The lowest orders that were compared lie within 1 meV per magnetic atom of each other, so in this method the crystal would order only below about 10 K, if at all, unless other pairs of spins couple more strongly.", "The crystal's structure is within 0.1 Å of space group P4/mbm.", "The crystal's relaxation began in space group P4/mbm with 22 atoms in the primitive cell, and didn't keep that symmetry.", "The magnetic order is undecided, since the lowest states are too close to rank with confidence.", "Occupations of the d shells' natural orbitals, out of 1 for each spin, with U = 1 eV on Cr: Cr, majority 0.97 × 2, 0.34 × 2, 0.27 and minority 0.29 × 2, 0.19, 0.15 × 2.", "The electrons with a U may settle in several states, and this is the lowest that a search found in this cell. The orbitals with a U have less symmetry than the starting structure, and the atoms were free to follow.", "The band gap is direct, at Γ. Both edges of the gap belong to the majority spin."]}, "run_times": {"relaxation_and_ground_state": ["r²SCAN+U single point, 6 runs (22 atoms, spin-polarised): from 19 s (3×3×3 k-mesh, light settings) to 35 s (24 k-points) on 4 vCPUs (AMD EPYC), summing to 2.6 min.", "r²SCAN+U single point, 11 runs (spin-polarised): from 12 s (22 atoms, 48 k-points, light settings) to 65 s (44 atoms, 54 k-points) on 16 vCPUs (AMD EPYC), summing to 4.3 min.", "r²SCAN+U search for the lowest filling of the orbitals, 3 runs (22 atoms, 8 k-points, spin-polarised, light settings): 22 s to 8.8 min each on 4 vCPUs (AMD EPYC), summing to 12 min.", "r²SCAN+U relaxation, 6 runs (22 atoms, spin-polarised): from 22 s (54 k-points, 3 steps) to 42 s (108 k-points, 2 steps) on 16 vCPUs (AMD EPYC), summing to 3.1 min.", "r²SCAN+U single point (22 atoms, 54 k-points, light settings): 3.2 min on 4 vCPUs (AMD EPYC).", "r²SCAN+U single point with band energies, 2 runs (22 atoms, 108 k-points, spin-polarised): 23 s (bands at 4 k-points) and 46 s (bands at 84 k-points) on 16 vCPUs (AMD EPYC).", "Together these used 3.5 vCPU-hours."]}}